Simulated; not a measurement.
{"formula": "Y2PdAu", "space_group": "Amm2", "property": "Bader charges", "method": {"name": "r²SCAN, with Bader's analysis of the density", "program": "our DFT code", "known_error": "In our tests on over 100 crystals, our DFT code's and VASP's mean charges of an element differed by 0.01 e in the median, and by about 0.3 e at most, in perchlorates, where our DFT code's match a calculation with all the electrons."}, "notes": ["A Bader charge is not an oxidation state: in a salt it's usually smaller, and in an alloy it also counts how the atoms share the space.", "Our own script averages the atoms' charges, and gives any maximum of the density on a bond between two like atoms of a non-metal or metalloid to those atoms.", "Electrons between the atoms, as in an electride, count as an atom's unless the density has a maximum there.", "The values leave out spin–orbit coupling."], "structure": {"cell": {"a": 4.624, "b": 3.767, "c": 10.613}, "sites": [["Y", "2a", 0, 0, 0], ["Y", "2b", 0.5, 0, 0.2756], ["Pd", "2a", 0, 0, 0.7244], ["Au", "2b", 0.5, 0, 0.554]], "relaxed_in": "r²SCAN", "starting_structure": "a calculated one from the Open Quantum Materials Database"}, "values": {"mean_charges_e": {"Y": 1.69, "Pd": -1.62, "Au": -1.77}, "mean_basin_volumes_Å3": {"Y": 16.2, "Pd": 29.0, "Au": 30.9}}, "ground_state": {"method": "r²SCAN", "program": "our DFT code", "energy_above_hull_meV_per_atom": 0, "magnetic_order": "none"}, "run_times": {"this_property": ["Our DFT code, r²SCAN single point with Bader charges (4 atoms, 2,352 k-points): 43 s on 4 vCPUs (AMD EPYC)."]}}